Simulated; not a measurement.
{"formula": "BaAgPoF", "space_group": "P4/nmm", "property": "Bader charges", "method": {"name": "r²SCAN+rVV10, with Bader's analysis of the density", "program": "our DFT code", "known_error": "In our tests on over 100 crystals, our DFT code's and VASP's mean charges of an element differed by 0.01 e in the median, and by about 0.3 e at most, in perchlorates, where our DFT code's match a calculation with all the electrons."}, "notes": ["A Bader charge is not an oxidation state: in a salt it's usually smaller, and in an alloy it also counts how the atoms share the space.", "Our own script averages the atoms' charges, and gives any maximum of the density on a bond between two like atoms of a non-metal or metalloid to those atoms.", "The values leave out spin–orbit coupling.", "The remaining notes are on the crystal's structure and ground state.", "Nearly all the compounds of Po from which the hull is built are copies of like elements' compounds, so a missing competing phase is likelier than usual.", "Without spin–orbit coupling, the gap in r²SCAN+rVV10 of a compound of Pb, Bi or Po can be far wider than the real one, as it is in PbTe and Bi₂Te₃.", "With spin–orbit coupling a gap in r²SCAN+rVV10 is usually too narrow, so it needn't be nearer the real one than the gap without."], "structure": {"origin_choice": 2, "cell": {"a": 4.608, "c": 9.649}, "sites": [["Ba", "2c", 0.25, 0.25, 0.3592], ["Ag", "2a", 0.75, 0.25, 0], ["Po", "2c", 0.25, 0.25, 0.8077], ["F", "2b", 0.75, 0.25, 0.5]], "relaxed_in": "r²SCAN+rVV10", "starting_structure": "a guess, made by putting other elements into another crystal's structure, with its cell estimated from like compounds, by learned potentials and a fit to DFT's volumes"}, "values": {"mean_charges_e": {"Ba": 1.55, "Ag": 0.07, "Po": -0.74, "F": -0.87}, "mean_basin_volumes_Å3": {"Ba": 25.6, "Ag": 22.7, "Po": 39.2, "F": 14.9}}, "ground_state": {"method": "r²SCAN+rVV10", "program": "our DFT code", "energy_above_hull_meV_per_atom": 0, "magnetic_order": "none"}, "run_times": {"this_property": ["Our DFT code, r²SCAN+rVV10 single point with Bader charges (8 atoms, 192 k-points): 32 s on 4 vCPUs (Intel Xeon)."]}}